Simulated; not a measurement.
{"formula": "SrCoF5", "space_group": "C2/c", "property": "dielectric response", "method": {"name": "r²SCAN+U (U = 2.3 eV on Co) finite displacements for the vibrations and the Born charges, by forces and Berry phases, and HSE06 perturbation theory for the electronic permittivity, at 0 K, in its magnetic order", "program": "dft", "known_error": "In our tests of this method on magnetic insulators in which HSE06 gave a value, most of them with a U, the electronic permittivity was typically 5% from the measured one (12 crystals, whose mean errors reached 10%), and the static one typically 7% (15, many measured at room temperature, whose mean errors reached 21%)."}, "notes": ["Perturbation theory here doesn't take r²SCAN with spin, so the electronic permittivity is HSE06's, on the same structure.", "The indices and the reflectance, at normal incidence, hold well below the gap and above the vibrations, and the polarisability is by Clausius and Mossotti's relation. A single permittivity is a mean over directions, and the single index and the reflectance follow from the mean electronic permittivity. The principal indices are listed lowest first, and the birefringence is their spread.", "Tensors have x along a and y in the plane of a and b, and a Born tensor is that of the atom at its site's listed position, with a row for each direction of the field. An element's sites are numbered in the structure's order.", "The listed frequencies are harmonic, at Γ and transverse, with each degenerate set given once. Stability away from Γ wasn't calculated.", "The remaining notes are on the crystal's structure and ground state.", "In our tests on five chlorides and bromides, the gap in r²SCAN with a U was up to 1.5 eV too narrow. We have tested no fluoride, whose gap may be several eV too narrow.", "r²SCAN+U can choose the wrong magnetic order, or give one to a crystal that really has none."], "caution": "Some of these results are doubtful; see the notes after them.", "structure": {"cell": {"a": 9.311, "b": 6.69, "c": 7.828, "beta": 114.82}, "sites": [["Sr", "4e", 0, 0.4514, 0.25], ["Co", "4a", 0, 0, 0], ["F", "4e", 0, 0.0664, 0.25], ["F", "8f", 0.0124, 0.2887, 0.9728], ["F", "8f", 0.2151, 0.0189, 0.6098]], "relaxed_in": "r²SCAN+U (U = 2.3 eV on Co)", "starting_structure": "a calculated one from the Alexandria database"}, "values": {"static_permittivity": 6.83, "electronic_permittivity": 2.21, "ionic_permittivity": 4.62, "refractive_index": 1.49, "principal_refractive_indices": [1.466, 1.475, 1.519], "birefringence": 0.053, "reflectance_below_the_gap": 0.038, "electronic_polarisability_Å3_per_formula_unit": 7.6, "static_permittivity_tensor": [[6.26, 0, -0.68], [0, 6.7, 0], [-0.68, 0, 7.53]], "electronic_permittivity_tensor": [[2.28, 0, 0.05], [0, 2.15, 0], [0.05, 0, 2.2]], "born_charges_e": [{"site": "Sr", "mean": 2.6, "tensor": [[2.68, 0, 0.09], [0, 2.6, 0], [0.11, 0, 2.5]]}, {"site": "Co", "mean": 3.22, "tensor": [[3.4, -0.19, 0.12], [-0.09, 3.04, 0.09], [0.11, 0.23, 3.23]]}, {"site": "F1", "mean": -1.17, "tensor": [[-0.8, 0, 0.61], [0, -0.86, 0], [0.61, 0, -1.84]]}, {"site": "F2", "mean": -1.17, "tensor": [[-0.73, -0.1, 0.18], [-0.07, -1.75, 0.12], [0.18, 0.14, -1.02]]}, {"site": "F3", "mean": -1.16, "tensor": [[-1.91, -0.14, -0.59], [-0.09, -0.64, -0.03], [-0.59, -0.03, -0.92]]}], "infrared_active_frequencies_cm-1": [99, 111, 120, 147, 155, 167, 175, 178, 219, 241, 243, 252, 274, 284, 295, 362, 417, 437, 439, 573, 597], "permittivity_that_each_adds": [0.79, 0.15, 0.27, 0.68, 0.07, 0.82, 0.21, 0.04, 0.08, 0.0, 0.02, 0.02, 0.01, 0.56, 0.02, 0.08, 0.19, 0.3, 0.01, 0.31, 0.0], "other_optical_frequencies_cm-1": [23, 41, 46, 122, 139, 152, 188, 199, 228, 240, 255, 259, 296, 396, 412, 420, 567, 576], "highest_polar_longitudinal_frequency_cm-1": 685}, "ground_state": {"method": "r²SCAN+U", "program": "dft", "energy_above_hull_meV_per_atom": 0, "magnetic_order": "antiferromagnetic"}, "notes_on_the_results": {"notes": ["Of the 4.62 that the ions add to the mean permittivity, 0.82 comes from the vibration at 167 cm⁻¹ (kinetic energy 53% Sr and 43% F), 0.79 from that at 99 cm⁻¹ (62% F and 31% Sr) and 0.68 from that at 147 cm⁻¹ (74% F and 24% Sr). The polar vibrations' mean frequency, weighted by what each adds and taken over inverse squares, is 153 cm⁻¹.", "The lowest optical vibration's kinetic energy is 100% F, and the highest one's 68% F and 32% Co.", "The lowest vibration at Γ, at 23 cm⁻¹, is too near zero to tell whether the crystal would distort.", "The structure's symmetry forbids piezoelectricity.", "For comparison, the crystal was relaxed again and calculated wholly in PBEsol, with a U of 3.32 eV on Co. Its volume there is 0.5% smaller. Its gap on the k-mesh is then 2.02 eV. That gives a mean electronic permittivity of 2.55 and a static one of 7.81, with the lowest vibration at 33 cm⁻¹. That relaxation, and any run in PBEsol with phonons or Berry phases, count in this record's times, but not in its values.", "The remaining notes are on the crystal's structure and ground state.", "Learned potentials relaxed some other structures of this formula and put them higher, and DFT didn't calculate them, so one may still be lower."]}, "run_times": {"this_property": ["r²SCAN+U finite-difference Γ-point phonons with their ground state (14 atoms, 75 k-points, spin-polarised): 7.4 min on 16 vCPUs (AMD EPYC).", "r²SCAN+U single point with Berry-phase polarisation, 22 runs (14 atoms, 100 k-points, spin-polarised): 12 to 26 s each on 16 vCPUs, summing to 7.4 min.", "HSE06 single point (14 atoms, 18 k-points, spin-polarised): 1.7 min on 16 vCPUs (AMD EPYC).", "HSE06 DFPT permittivity and Born charges with their ground state (14 atoms, 18 k-points, further k-points of its own for the field's response, spin-polarised): 4.8 min on 16 vCPUs (AMD EPYC).", "PBEsol+U single point, 4 runs (14 atoms, spin-polarised): from 9 s (30 k-points, light settings) to 14 s (48 k-points) on 4 vCPUs (AMD EPYC), summing to 46 s.", "PBEsol+U single point (14 atoms, 192 k-points, spin-polarised): 18 s on 16 vCPUs (AMD EPYC).", "PBEsol+U search for the lowest filling of the orbitals, 2 runs (14 atoms, 15 k-points, spin-polarised, light settings): 7 to 8 s each on 4 vCPUs (AMD EPYC).", "PBEsol+U relaxation (14 atoms, 48 k-points, spin-polarised, 5 steps): 11 s on 16 vCPUs (AMD EPYC).", "PBEsol+U single point with band energies, 3 runs (14 atoms, 192 k-points, spin-polarised): from 17 s (bands at 48 k-points) to 28 s (bands at 179 k-points) on 16 vCPUs (AMD EPYC), summing to 63 s.", "PBEsol+U DFPT Γ-point phonons, permittivity and Born charges with their ground state (14 atoms, 75 k-points, further k-points of its own for the field's response, spin-polarised): 2.8 min on 16 vCPUs (AMD EPYC).", "Together these used 6.9 vCPU-hours."]}}